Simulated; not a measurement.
{"formula": "Mg6Rh", "space_group": "Cmcm", "property": "plasma frequency and Fermi velocity", "method": {"name": "r²SCAN", "program": "The DFT code and BoltzTraP2 26.3.1", "known_error": "In our tests on 28 metals, its plasma frequencies missed the measured ones by 13% in the median and were mostly too high, most of all in the magnets Fe and FeSn, at 1.7 and 2.6 times the measured."}, "notes": ["BoltzTraP2 interpolated the bands from 6371 irreducible k-points. The sums over the Fermi surface are at 300 K, without spin–orbit coupling. The plasma frequency is Drude's, unscreened. All electrons are taken to have one mean free path λ, which isn't calculated. Correlations that make electrons heavier are left out."], "structure": {"cell": {"a": 8.413, "b": 7.417, "c": 9.108}, "sites": [["Mg", "8e", 0.1729, 0, 0], ["Mg", "8f", 0, 0.3326, 0.0856], ["Mg", "8g", 0.1839, 0.7125, 0.25], ["Rh", "4c", 0, 0.0321, 0.25]], "relaxed_in": "r²SCAN", "starting_structure": "a calculated one from the Alexandria database"}, "values": {"plasma_frequency_eV": 4.92, "rms_fermi_velocity_1e5_m_per_s": 6.57, "resistivity_times_mean_free_path_1e-16_ohm_m2": 14.4, "lowest_plasma_frequency_eV": 4.02, "highest_plasma_frequency_eV": 5.8, "resistivity_times_mean_free_path_along_best_axis_1e-16_ohm_m2": 11.2, "resistivity_times_mean_free_path_along_worst_axis_1e-16_ohm_m2": 19.1}, "ground_state": {"method": "r²SCAN", "program": "dft", "energy_above_hull_meV_per_atom": 38, "magnetic_order": "none"}, "notes_on_the_results": {"notes": ["The plasma frequency is 5.80 eV along c, 4.78 along b and 4.02 along a, with a root mean square of 4.92. On their own k-mesh, these sums have 0.44 states per eV and atom at the Fermi level.", "The resistivity times λ is 11.2 × 10⁻¹⁶ Ω m² along c, 15.0 along b and 19.1 along a, with a harmonic mean of 14.4."]}, "run_times": {"this_property": ["r²SCAN single point with band energies, 15 runs (14 atoms, 192 k-points): from 9 s (bands at 62 k-points) to 53 s (bands at 1,593 k-points) on 16 vCPUs (AMD EPYC), summing to 7.6 min.", "BoltzTraP2, band interpolation and Boltzmann transport, 5 runs (14 atoms, 6 bands): from 9 s (62 irreducible k-points) to 31 s (2,316 irreducible k-points) on 4 vCPUs (Intel Xeon), summing to 71 s.", "BoltzTraP2, band interpolation and Boltzmann transport (14 atoms, 6 bands, 6,371 irreducible k-points): 3.4 min on 32 vCPUs (AMD EPYC).", "Together these used 3.9 vCPU-hours."]}}